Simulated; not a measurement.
{"formula": "Mg3RhBi", "space_group": "Pm", "property": "relaxed structure and formation energy", "method": {"name": "r²SCAN", "program": "our DFT code", "known_error": "On compounds other than oxides and halides in our tests, it missed measured formation enthalpies by 0.06 eV per atom and volumes by 1.6% on average. Its competing phases and elements may have used any of our builds. Put on one zero, their energies agreed within 0.13 meV per atom in nine of ten, but about one magnetic run in fifty ended in another state."}, "notes": ["A learned potential took the relaxation's first steps, and DFT finished it. No distortion of lower symmetry was looked for, except any that an order of spins or orbitals brings, so the crystal may be unstable against one.", "The values with spin–orbit coupling rest on a further run, with no atom moved. All the others leave it out. In our tests on six compounds, our DFT code and VASP differed by 0.01 eV per atom on average in the coupling's effect on the formation energy.", "The hull is built from a list of measured and predicted phases of these elements, in the same method. Most of those were relaxed by a learned potential and then loosely by DFT, which in a few left the potential's cell as it was.", "In our tests the cohesive energies of 22 transition metals missed by 0.4 eV per atom on average, and a compound carries its elements' errors in proportion.", "Without spin–orbit coupling, which lowers free atoms of Tl, Pb, Bi and Po, the cohesive energy is too high.", "The states at the Fermi level are averaged over about 0.1 eV.", "A label such as Mg1 counts that element's sites, in the structure's order.", "The formation energy is relative to hcp Mg, fcc Rh and rhombohedral Bi.", "Our list of phases has no other structure of this formula, so none was compared."], "structure": {"cell": {"a": 5.503, "b": 4.559, "c": 8.769, "beta": 104.68}, "sites": [["Mg", "1a", 0, 0, 0], ["Mg", "1a", 0.1431, 0, 0.4974], ["Mg", "1a", 0.4652, 0, 0.8518], ["Mg", "1a", 0.6126, 0, 0.3422], ["Mg", "1b", 0.0933, 0.5, 0.743], ["Mg", "1b", 0.3993, 0.5, 0.0833], ["Rh", "1a", 0.8311, 0, 0.6791], ["Rh", "1b", 0.7437, 0.5, 0.9097], ["Bi", "1b", 0.5405, 0.5, 0.5918], ["Bi", "1b", 0.9461, 0.5, 0.2383]], "relaxed_in": "r²SCAN", "before_relaxation": {"source": "a calculated one from the Alexandria database", "space_group": "Pm", "cell": {"a": 5.559, "b": 4.591, "c": 8.843, "beta": 105.25}, "sites": [["Mg", "1a", 0, 0, 0], ["Mg", "1a", 0.1333, 0, 0.4965], ["Mg", "1a", 0.4651, 0, 0.8498], ["Mg", "1a", 0.6003, 0, 0.338], ["Mg", "1b", 0.0953, 0.5, 0.7432], ["Mg", "1b", 0.4051, 0.5, 0.0821], ["Rh", "1a", 0.8315, 0, 0.6799], ["Rh", "1b", 0.74, 0.5, 0.9075], ["Bi", "1b", 0.5408, 0.5, 0.5861], ["Bi", "1b", 0.9561, 0.5, 0.239]]}}, "values": {"formation_energy_eV_per_atom": -0.252, "energy_above_hull_meV_per_atom": 136, "cohesive_energy_eV_per_atom": 2.82, "band_gap_eV": 0.0, "states_at_fermi_level_per_eV_per_atom": 0.32, "unenhanced_sommerfeld_coefficient_mJ_per_K2_per_mol_of_atoms": 0.76, "density_g_per_cm3": 6.01, "volume_Å3_per_atom": 21.28, "magnetic_order": "none", "formation_energy_with_spin_orbit_eV_per_atom": -0.232, "band_gap_with_spin_orbit_eV": 0.0, "states_at_fermi_level_with_spin_orbit_per_eV_per_atom": 0.32, "dimensions_of_bonding": 3, "is_polar": true, "nearest_neighbours_Å": {"Mg–Rh": 2.62, "Rh–Bi": 2.73, "Mg–Mg": 2.89}, "neighbours": {"Mg1": "3 Rh (2 at 2.69 and 1 at 2.73 Å), 4 Mg (1 at 2.90, 2 at 3.12 and 1 at 3.15 Å) and 2 Bi at 3.16 Å", "Mg2": "1 Rh at 2.62 Å, 5 Mg at 2.89 to 3.21 Å and 4 Bi (2 at 3.12 and 2 at 3.21 Å)", "Mg3": "3 Rh (2 at 2.72 and 1 at 2.81 Å), 7 Mg at 2.90 to 3.16 Å and 2 Bi at 3.32 Å", "Mg4": "4 Mg (1 at 2.89, 1 at 3.21 and 2 at 3.22 Å), 1 Rh at 2.89 Å and 4 Bi (2 at 3.20 and 2 at 3.25 Å)", "Mg5": "3 Rh (2 at 2.68 and 1 at 2.70 Å), 2 Bi at 2.99 and 3.08 Å and 5 Mg (1 at 3.03, 2 at 3.05 and 2 at 3.19 Å)", "Mg6": "1 Rh at 2.71 Å, 2 Bi at 2.97 and 3.13 Å and 7 Mg at 3.03 to 3.22 Å", "Rh1": "6 Mg at 2.62 to 2.89 Å and 2 Bi at 2.78 Å", "Rh2": "6 Mg at 2.69 to 2.72 Å and 2 Bi at 2.73 and 2.81 Å", "Bi1": "3 Rh (1 at 2.73 and 2 at 2.78 Å) and 8 Mg at 2.99 to 3.32 Å", "Bi2": "1 Rh at 2.81 Å and 8 Mg at 2.97 to 3.21 Å"}, "shortest_distances_of_other_pairs_Å": {"Rh–Rh": 3.16, "Bi–Bi": 3.89}, "lowest_mixture_of_other_formulas": [{"formula": "Mg3Bi2", "space_group": "Ia-3", "share_of_atoms": 0.471, "formation_energy_eV_per_atom": -0.324, "structure_is_from": "the Materials Project"}, {"formula": "Mg2Rh", "space_group": "I4/mmm", "share_of_atoms": 0.388, "formation_energy_eV_per_atom": -0.429, "structure_is_from": "the Materials Project"}, {"formula": "Mg5Rh6Bi", "space_group": "Cmmm", "share_of_atoms": 0.141, "formation_energy_eV_per_atom": -0.489, "structure_is_from": "Alexandria"}], "energy_above_that_mixture_meV_per_atom": 136}, "notes_on_the_results": {"notes": ["No lower state came from starting with parallel or opposed spins."]}, "run_times": {"relaxation_and_ground_state": ["The learned potential PET-MAD, first guess at the structure, which DFT may not use (10 atoms): 9 s on 4 vCPUs (AMD EPYC).", "Our DFT code, r²SCAN single point, 5 runs (10 atoms): from 21 s (150 k-points, light settings) to 34 s (48 k-points, spin-polarised) on 4 vCPUs (Intel Xeon), summing to 2.1 min.", "Our DFT code, r²SCAN single point, 8 runs: from 13 s (10 atoms, 150 k-points, spin-polarised, light settings) to 29 s (20 atoms, 84 k-points, spin-polarised, light settings) on 16 vCPUs (Intel Xeon), summing to 2.6 min.", "Our DFT code, r²SCAN relaxation (10 atoms, 192 k-points, 6 steps): 24 s on 16 vCPUs (Intel Xeon).", "Our DFT code, r²SCAN single point with band energies (10 atoms, 240 k-points, bands at 276 k-points): 17 s on 16 vCPUs (AMD EPYC).", "Our DFT code, r²SCAN single point with density of states (10 atoms, 96 k-points, 768-point k-mesh for the density of states): 14 s on 16 vCPUs (Intel Xeon).", "Our DFT code, r²SCAN+SOC single point with density of states (10 atoms, 96 k-points, 768-point k-mesh for the density of states): 60 s on 16 vCPUs (Intel Xeon).", "Together these used 82 vCPU-minutes."]}}